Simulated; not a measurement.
{"material": "amorphous Zr₈₅Hf₁₅ oxide", "family": "optical oxide films and glasses", "design": {"base": "Zr", "second": "Hf", "second_percent": 15, "third": null, "third_percent": 0, "fourth": null, "fourth_percent": 0}, "nominal_atomic_percent": {"Hf": 5.0, "O": 66.67, "Zr": 28.33}, "method": "One cell of this glass, which learned potentials quenched from the melt and DFT then relaxed. One cell's values scatter about the glass's. Springs kept the hot anions from pairing. So fast a quench leaves more disorder than a real glass has, and the composition may really crystallise or unmix. VASP then calculated the cells in r²SCAN+rVV10 at one k-point, without spin. A cell counts as relaxed if no force is over 0.15 eV/Å. A learned potential proposes how the ions follow a strain or a field, and directions in which it slides are pinned. That can leave one cell's modulus a fifth too high. The moduli are Voigt's averages, an upper bound. Neighbours are counted within 1.32 times the cation's usual distance to its three nearest anions, and their means are over the cations. The mean bond length averages each kind of bond's median. The formation energy is from the elements' crystals and molecules, whose runs had their own cutoff and k-meshes, with no correction. The electrons' responses are plain r²SCAN's. The spectrum is of independent electrons on a finer mesh, with the empty bands raised by HSE06's shift. Tauc's line is fitted where α is 30,000 to 200,000 per cm, and no gap is given where it ends well below the cells' lowest transitions. The index is at 633 nm, from ε∞ in a finite field, with that spectrum's dispersion.", "check_against_measurements": {"summary": "Against measurements on dense films and bulk glasses of oxides and oxynitrides, this method's mean error, and its root-mean-square error in a change, were: density 1% low and 5% (45 cases); Young's modulus 18% low and 21% (29 cases); index 1% high and 3% (34 cases); dielectric constant κ 3% low and 37% (76 cases); Tauc gap 13% low and 23% (31 cases, and 1 with no value). Over amorphous materials of all sorts, they were 1% high and 2% for 50 bond lengths, and 1% high and 13% for 53 coordination numbers. No formation energy or thermal conductivity was compared.", "properties": {"density": {"bar": "met", "least_change_taken_as_resolved": "12%"}, "Young's modulus": {"bar": "missed, with an error in a change of 21% (23% among films), against a bar of 11% and 64% for predicting no change", "least_change_taken_as_resolved": "26%"}, "refractive index": {"bar": "missed, with an error in a change of 4.1% among films, against a bar of 3.5% and 19% for predicting no change", "least_change_taken_as_resolved": "7%"}, "dielectric constant κ": {"bar": "missed, with an error in a change of 37% (45% among films), against a bar of 15% and 90% for predicting no change", "least_change_taken_as_resolved": "57%"}, "Tauc gap": {"bar": "missed, with an error in a change of 23%, against a bar of 9% and 39% for predicting no change", "least_change_taken_as_resolved": "26%"}, "mean bond length": {"bar": "missed, with an error in a change of 2.7% among films, against a bar of 2% and 22% for predicting no change", "least_change_taken_as_resolved": "4%"}, "mean coordination number": {"bar": "missed, with an error in a change of 13% (15% among films), against a bar of 10% and 69% for predicting no change", "least_change_taken_as_resolved": "17%"}}}, "known_limit": "In the comparison with measurements, five of nine films with much La or Zr had a calculated κ of 1.6 to 1.8 times the measured one, though two of LaLuO₃ had a third too little. So a rise in κ that comes from adding either may not be real.", "atoms_in_the_cell": {"Hf": 5, "O": 66, "Zr": 28}, "density_g_per_cm3": 6.087, "youngs_modulus_gpa": 160.153, "mean_coordination": 6.576, "mean_bond_length_angstrom": 2.128, "formation_energy_ev_per_atom": -3.7, "bulk_modulus_gpa": 134.208, "shear_modulus_gpa": 61.544, "failures": [], "structure_from_the_learned_potential": {"cubic_cell_side_angstrom": 10.718, "positions_angstrom": {"Hf": [[6.656, 9.307, 4.089], [1.431, 4.803, 1.276], [10.0, 4.608, 6.501], [4.202, 2.844, 10.111], [6.836, 0.767, 10.071]], "O": [[5.028, 8.911, 2.721], [0.408, 7.803, 9.447], [9.704, 0.908, 3.674], [6.861, 5.483, 4.762], [7.115, 0.208, 2.972], [10.712, 2.243, 9.913], [8.064, 4.962, 7.005], [7.612, 3.824, 1.712], [7.499, 2.688, 4.114], [9.541, 10.318, 8.663], [8.046, 2.269, 9.375], [5.647, 5.159, 7.713], [7.749, 9.838, 0.141], [5.009, 7.152, 5.44], [4.296, 10.263, 7.506], [5.392, 7.747, 7.953], [0.737, 6.146, 2.696], [10.134, 7.864, 1.047], [5.258, 7.109, 10.504], [4.695, 1.167, 3.192], [10.708, 8.938, 3.766], [5.467, 4.461, 10.283], [3.269, 1.044, 10.498], [5.096, 9.97, 5.217], [2.153, 1.204, 2.651], [2.505, 3.264, 0.5], [2.443, 9.012, 1.958], [8.197, 1.47, 1.058], [2.652, 9.853, 4.942], [3.027, 6.767, 7.744], [5.236, 10.011, 10.08], [5.533, 6.311, 2.17], [5.444, 1.991, 8.632], [10.355, 5.767, 8.141], [7.757, 7.172, 10.705], [3.368, 4.048, 8.604], [4.308, 2.172, 5.895], [0.03, 2.912, 1.656], [7.569, 8.195, 5.578], [1.245, 10.58, 9.79], [1.835, 7.459, 5.54], [6.944, 10.334, 8.19], [5.107, 3.712, 3.076], [8.143, 4.762, 9.847], [3.268, 6.569, 3.257], [7.178, 2.315, 6.731], [8.372, 6.002, 2.325], [0.071, 10.642, 1.263], [2.013, 9.16, 7.483], [2.823, 6.001, 0.45], [1.945, 3.941, 3.124], [1.78, 2.284, 5.111], [1.306, 4.805, 6.333], [3.514, 4.565, 5.074], [10.185, 0.189, 6.245], [9.873, 2.659, 7.107], [7.535, 0.007, 5.64], [10.28, 8.247, 6.635], [9.774, 5.882, 4.751], [9.871, 3.409, 4.642], [8.021, 7.709, 8.197], [2.006, 1.604, 7.841], [10.445, 5.041, 0.21], [8.195, 8.677, 2.875], [5.653, 1.913, 0.564], [2.935, 8.526, 10.311]], "Zr": [[1.383, 1.456, 0.525], [9.543, 6.568, 9.929], [0.497, 2.194, 3.525], [8.751, 1.689, 5.462], [3.548, 10.201, 3.225], [5.731, 0.761, 6.689], [3.275, 10.174, 9.227], [7.002, 3.673, 8.252], [0.055, 1.062, 8.229], [1.793, 5.729, 4.435], [8.835, 10.355, 1.869], [6.481, 2.082, 2.435], [9.126, 3.201, 0.181], [8.292, 4.569, 3.734], [6.569, 8.511, 9.588], [9.768, 7.312, 3.043], [3.877, 7.509, 1.402], [3.538, 2.681, 3.904], [0.987, 8.957, 0.38], [2.721, 3.144, 6.836], [6.769, 6.666, 6.645], [4.954, 5.619, 4.004], [8.614, 9.453, 7.127], [6.792, 5.608, 0.787], [4.313, 5.973, 9.001], [3.785, 8.585, 6.392], [0.737, 9.43, 5.468], [1.074, 7.189, 7.613]]}}, "structure_relaxed_by_dft": {"cubic_cell_side_angstrom": 10.71, "positions_angstrom": {"Hf": [[6.649, 9.287, 4.091], [1.419, 4.794, 1.276], [10.002, 4.593, 6.501], [4.195, 2.845, 10.101], [6.828, 0.764, 10.064]], "O": [[5.021, 8.902, 2.719], [0.423, 7.787, 9.45], [9.683, 0.906, 3.666], [6.861, 5.475, 4.756], [7.098, 0.195, 2.974], [10.705, 2.238, 9.908], [8.069, 4.951, 6.995], [7.602, 3.821, 1.709], [7.495, 2.684, 4.108], [9.533, 10.318, 8.669], [8.034, 2.269, 9.371], [5.644, 5.156, 7.688], [7.735, 9.826, 0.141], [5.027, 7.168, 5.418], [4.302, 10.248, 7.503], [5.4, 7.738, 7.945], [0.748, 6.16, 2.672], [10.104, 7.879, 1.049], [5.255, 7.1, 10.5], [4.693, 1.167, 3.188], [10.669, 8.951, 3.76], [5.462, 4.459, 10.257], [3.269, 1.045, 10.486], [5.09, 9.969, 5.21], [2.15, 1.209, 2.642], [2.506, 3.262, 0.504], [2.437, 8.995, 1.955], [8.187, 1.459, 1.057], [2.651, 9.826, 4.924], [3.038, 6.775, 7.71], [5.23, 10.011, 10.074], [5.531, 6.303, 2.178], [5.438, 1.991, 8.622], [10.348, 5.769, 8.128], [7.746, 7.171, 10.706], [3.364, 4.058, 8.598], [4.305, 2.168, 5.885], [0.029, 2.924, 1.66], [7.578, 8.188, 5.587], [1.242, 10.567, 9.785], [1.82, 7.459, 5.527], [6.943, 10.319, 8.186], [5.096, 3.713, 3.069], [8.131, 4.764, 9.838], [3.258, 6.558, 3.256], [7.173, 2.31, 6.723], [8.362, 5.999, 2.324], [0.074, 10.638, 1.266], [2.005, 9.168, 7.473], [2.817, 5.991, 0.454], [1.931, 3.942, 3.129], [1.774, 2.29, 5.113], [1.312, 4.81, 6.349], [3.506, 4.562, 5.081], [10.178, 0.192, 6.242], [9.873, 2.656, 7.115], [7.526, 10.707, 5.632], [10.277, 8.243, 6.633], [9.802, 5.863, 4.737], [9.86, 3.394, 4.656], [8.034, 7.692, 8.2], [2.034, 1.603, 7.849], [10.436, 5.037, 0.198], [8.168, 8.655, 2.873], [5.642, 1.926, 0.56], [2.94, 8.51, 10.292]], "Zr": [[1.39, 1.453, 0.531], [9.526, 6.568, 9.907], [0.492, 2.19, 3.524], [8.739, 1.68, 5.468], [3.542, 10.193, 3.209], [5.723, 0.758, 6.682], [3.266, 10.165, 9.216], [6.99, 3.67, 8.25], [0.074, 1.051, 8.225], [1.774, 5.731, 4.428], [8.829, 10.339, 1.88], [6.471, 2.072, 2.431], [9.121, 3.197, 0.18], [8.283, 4.553, 3.727], [6.564, 8.506, 9.59], [9.756, 7.3, 3.037], [3.877, 7.495, 1.4], [3.539, 2.681, 3.904], [0.985, 8.944, 0.388], [2.72, 3.16, 6.828], [6.779, 6.653, 6.646], [4.943, 5.62, 4.01], [8.608, 9.444, 7.126], [6.779, 5.608, 0.784], [4.307, 5.975, 8.983], [3.791, 8.581, 6.387], [0.737, 9.426, 5.456], [1.075, 7.186, 7.608]]}}, "run_times": ["melt and quench on the learned potential PET-MAD-S 1.6 (with VASP's single points, to correct its pressure), 6 runs (99 atoms): 5,171 to 7,827 s each on 4 vCPUs (AMD EPYC).", "r²SCAN+rVV10 relaxation in VASP, 6 runs (99 atoms): 282 to 1,756 s each on 16 vCPUs (AMD EPYC).", "r²SCAN response to a field in VASP, 4 runs (99 atoms): 1,074 to 2,651 s each on 16 vCPUs (AMD EPYC, Intel Xeon).", "r²SCAN+rVV10 force constants in VASP, 4 runs (99 atoms): 625 to 764 s each on 16 vCPUs (AMD EPYC).", "r²SCAN+rVV10 elastic constants in VASP, 6 runs (99 atoms): 776 to 1,337 s each on 16 vCPUs (AMD EPYC, Intel Xeon).", "HSE06 levels in VASP, 4 runs (99 atoms): 292 to 373 s each on 16 vCPUs (AMD EPYC).", "r²SCAN optical spectrum in VASP, 4 runs (99 atoms): 613 to 1,039 s each on 16 vCPUs (AMD EPYC)."]}